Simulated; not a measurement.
{"formula": "MgFe3P2", "space_group": "C2/m", "property": "band gap", "method": {"name": "HSE06, without phonons or spin–orbit coupling", "program": "dft", "known_error": "In our tests HSE06 closed several narrow gaps, of up to 0.3 eV, and an optical one of 0.75 eV. A zero can also be false where the real crystal has a lower symmetry."}, "notes": ["The run keeps the crystal's symmetry, so it could miss a gap that needs orbitals or charges to order.", "The remaining notes are on the crystal's structure and ground state.", "r²SCAN puts the magnetic metals Cr, Fe and Co too low in energy beside many of their compounds, so one that has been made can seem unstable, most of all where that element is among its competing phases.", "In square sheets of Fe in tetrahedra, r²SCAN gives moments that are too large, and often a gap. Real crystals with such sheets are mostly metals, with smaller moments or, as in FeSe and LiFeAs, no magnetic order.", "r²SCAN can give a metal moments that are too large, or that the real one lacks, and can choose the wrong order."], "caution": "The crystal's structure or ground state is in some doubt; see the notes after the results.", "values": {"band_gap_eV": 0.0}, "structure": {"cell": {"a": 14.656, "b": 3.665, "c": 8.957, "beta": 104.17}, "sites": [["Mg", "2a", 0, 0, 0], ["Mg", "4i", 0.161, 0, 0.7015], ["Fe", "2d", 0, 0.5, 0.5], ["Fe", "4i", 0.0387, 0, 0.3524], ["Fe", "4i", 0.213, 0, 0.3947], ["Fe", "4i", 0.3177, 0, 0.0228], ["Fe", "4i", 0.3806, 0, 0.7944], ["P", "4i", 0.1995, 0, 0.1473], ["P", "4i", 0.353, 0, 0.5358], ["P", "4i", 0.459, 0, 0.2086]], "relaxed_in": "r²SCAN", "starting_structure": "a calculated one from the Alexandria database"}, "ground_state": {"method": "r²SCAN", "program": "dft", "energy_above_hull_meV_per_atom": 83, "band_gap_eV": 0.0, "magnetic_order": "ferrimagnetic"}, "notes_on_the_results": {"notes": ["Neither spin has a gap at the Fermi level in HSE06.", "The remaining notes are on the crystal's structure and ground state.", "Against the structure on which the magnetic orders were first compared, the lowest one's relaxation strains the crystal by up to 1.6% and shifts atoms by up to 0.12 Å."]}, "run_times": {"this_property": ["HSE06 single point with band energies (18 atoms, 60 k-points, bands at 10 k-points, spin-polarised): 3.2 min on 16 vCPUs (Intel Xeon).", "HSE06 single point (18 atoms, 60 k-points, spin-polarised): 54 s on 16 vCPUs (AMD EPYC).", "Together these used 66 vCPU-minutes."]}}